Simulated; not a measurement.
{"formula": "Ca3Pd7Ga4", "space_group": "C2/m", "property": "electric field gradients and quadrupole couplings", "method": {"name": "r²SCAN", "program": "our DFT code", "known_error": "In our tests on 74 crystals, 83 quadrupole couplings of various elements lay typically 10% from the measured ones, and within 25% four times in five, though small ones can be far off."}, "notes": ["The gradients are for atoms at rest. Vzz is the tensor's principal value of largest size. A coupling is the size of eQVzz/h, for the isotope's tabulated quadrupole moment Q (Stone, IAEA, INDC(NDS)-0833, 2021). A site's number counts its element's sites in the structure's order."], "caution": "Some of these results are doubtful; see the notes after them.", "structure": {"cell": {"a": 15.701, "b": 4.136, "c": 9.505, "beta": 125.66}, "sites": [["Ca", "2a", 0, 0, 0], ["Ca", "4i", 0.3291, 0, 0.3321], ["Pd", "2c", 0, 0, 0.5], ["Pd", "4i", 0.1611, 0, 0.4229], ["Pd", "4i", 0.3076, 0, 0.9617], ["Pd", "4i", 0.4931, 0, 0.7199], ["Ga", "4i", 0.112, 0, 0.8353], ["Ga", "4i", 0.3342, 0, 0.7227]], "relaxed_in": "r²SCAN", "starting_structure": "a calculated one from the Alexandria database"}, "values": {"sites": {"Ca1": {"Vzz_1e21_V_per_m2": -1.83, "asymmetry": 0.33, "isotope": "43Ca", "quadrupole_coupling_size_MHz": 1.8, "highest_NQR_line_MHz": 0.382}, "Ca2": {"Vzz_1e21_V_per_m2": 0.77, "asymmetry": 0.13, "isotope": "43Ca", "quadrupole_coupling_size_MHz": 0.759, "highest_NQR_line_MHz": 0.162}, "Pd1": {"Vzz_1e21_V_per_m2": -8.35, "asymmetry": 0.67, "isotope": "105Pd", "quadrupole_coupling_size_MHz": 133, "highest_NQR_line_MHz": 37.2}, "Pd2": {"Vzz_1e21_V_per_m2": 7.58, "asymmetry": 0.36, "isotope": "105Pd", "quadrupole_coupling_size_MHz": 121, "highest_NQR_line_MHz": 35.4}, "Pd3": {"Vzz_1e21_V_per_m2": 4.3, "asymmetry": 0.99, "isotope": "105Pd", "quadrupole_coupling_size_MHz": 68.7, "highest_NQR_line_MHz": 18.2}, "Pd4": {"Vzz_1e21_V_per_m2": 5.59, "asymmetry": 0.74, "isotope": "105Pd", "quadrupole_coupling_size_MHz": 89.1, "highest_NQR_line_MHz": 24.6}, "Ga1": {"Vzz_1e21_V_per_m2": 5.97, "asymmetry": 0.15, "Vzz_axis": "at 63° to its shortest bond (to Pd)", "isotope": "69Ga", "quadrupole_coupling_size_MHz": 24.7, "highest_NQR_line_MHz": 12.4}, "Ga2": {"Vzz_1e21_V_per_m2": -5.69, "asymmetry": 0.1, "Vzz_axis": "towards a neighbouring Pd", "isotope": "69Ga", "quadrupole_coupling_size_MHz": 23.5, "highest_NQR_line_MHz": 11.8}}}, "ground_state": {"method": "r²SCAN", "program": "our DFT code", "energy_above_hull_meV_per_atom": 37, "magnetic_order": "none"}, "notes_on_the_results": {"notes": ["By Löwdin's projections, Ga1's p orbital along the axis of Vzz holds 0.73 electrons, and the two across it 0.81 each on average; Ga2's p orbital along the axis of Vzz holds 0.84 electrons, and the two across it 0.71 each on average. These counts move charge from anions to cations, so they compare only between sites with like neighbours, and to about 0.03 electron. In our tests an imbalance of under 0.2 electron followed the gradient poorly.", "The gradient at Pd1, Pd2, Pd3 and Pd4 is what is left of large parts that cancel. In our repeats of gradients over 0.3 × 10²¹ V/m² that passed our other checks, our DFT code's and VASP's sizes differed by over a quarter at 3 of 36 sites of Pd and 12 of 55 of Pt.", "At Ca1, Ca2, Pd1, Pd2, Pd3 and Pd4, a coarser mesh of k-points may change the gradient by up to a quarter, or by 0.04 × 10²¹ V/m² where it is small.", "Where the asymmetry is near 1, Vzz's sign and axis say little."]}, "run_times": {"this_property": ["Our DFT code, r²SCAN single point with electric field gradients, 2 runs (14 atoms): 18 s (400 k-points) and 32 s (768 k-points) on 16 vCPUs (AMD EPYC).", "Our DFT code, r²SCAN single point (14 atoms, 400 k-points): 23 s on 16 vCPUs (AMD EPYC).", "Together these used 19 vCPU-minutes."]}}